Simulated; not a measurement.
{"formula": "ScNiIr", "space_group": "Imma", "property": "optical response and colour of a metal", "method": {"name": "r²SCAN", "program": "dft", "known_error": "In our tests on 21 metals, its reflectance near 633 nm missed the measured one by 4 percentage points in the median, but by 19 to 28 in copper, TiN and AuAl₂, and in an earlier test by 38 in VN."}, "notes": ["The spectrum is that of independent particles, without local fields or spin–orbit coupling. The free electrons' damping isn't calculated, but taken as 0.1 eV. The transitions between bands are smeared by 0.1 eV, and their lifetimes, which would smooth peaks and dips, are left out.", "A reflectance is a flat surface's at normal incidence, and the colour is that of its mirror reflection in daylight. They and ε are means over polarisations. The film is free-standing and has that mean ε, and the sunlight is AM1.5G. The sphere is far smaller than the wavelength, and a value for a range is a mean over photon energy.", "The lowest plasmon is taken as the first energy at which ε₁ rises through zero with an ε₂ under 2, or under 5 if that zero is sharp."], "values": {"unscreened_plasma_energy_of_free_electrons_eV": 3.97, "least_unscreened_plasma_energy_over_polarisations_eV": 3.85, "polarisation_of_plasmon_and_onset": "none, as they are those of the mean ε", "lowest_plasmon_eV": null, "interband_onset_eV": null, "reflectance_percent": {"450 nm": 62, "550 nm": 64, "633 nm": 65, "650 nm": 64}, "permittivity_at_633_nm": {"ε1": -6.8, "ε2": 32}, "interband_ε2": {"0.5 eV": 83, "0.75 eV": 54, "1 eV": 45, "1.25 eV": 40, "1.5 eV": 40, "2 eV": 31, "3 eV": 13, "5 eV": 8.9}, "plasmonic_quality_−ε1/ε2_at_633_nm": 0.22, "colour_CIELAB": {"L*": 84, "a*": 0, "b*": 2, "C*": 2}, "sunlight_absorbed_by_an_opaque_piece_percent": 35, "daylight_through_a_10_nm_film_percent": 16, "width_of_hyperbolic_range_eV": 0.0, "absorption_of_a_small_sphere_in_water_um2_per_um3": {"400 to 700 nm": 13, "700 to 1350 nm": 3.6}, "mean_interband_ε2_from_800_to_2500_nm": 49}, "structure": {"cell": {"a": 4.817, "b": 5.252, "c": 7.076}, "sites": [["Sc", "4e", 0, 0.25, 0.6214], ["Ni", "4c", 0.25, 0.25, 0.25], ["Ir", "4a", 0, 0, 0]], "relaxed_in": "r²SCAN", "starting_structure": "a calculated one from the Alexandria database"}, "ground_state": {"method": "r²SCAN", "program": "dft", "energy_above_hull_meV_per_atom": 20, "magnetic_order": "none"}, "notes_on_the_results": {"notes": ["The free electrons' plasma energy is 3.97 eV (4.1 along a, 3.9 along b and 3.8 along c). The mean ε₁ first rises through zero at 1.13 eV, but with an ε₂ of 40 that is too damped to count as a plasmon. The mean ε has no plasmon up to 24 eV.", "The mean ε₂ of the transitions between bands is already over 1 at 0.3 eV, the lowest energy that is looked at, so no onset is given.", "At 633 nm, depending on the polarisation, it reflects 63% along a, 65% along b and 66% along c, a contrast of 3 points.", "The absorption of a small sphere of it in water has no strong, clear peak between 0.5 and 5 eV, but rises to 60 μm² per μm³ by 5 eV. The sphere's plasmon needs ε₁ near −3.5 and a small ε₂.", "From 1.07 eV to 1.47 eV, ε₁ is negative for one polarisation and positive for another, and that is the widest of several such stretches. But to count as hyperbolic it has to be larger in size than ε₂ in both, and no such range is 0.05 eV wide. Within that stretch it comes nearest at 1.28 eV, where ε is 6.0 + 37i along a, −5.8 + 42i along b and 7.7 + 46i along c."]}, "run_times": {"this_property": ["r²SCAN single point with independent-particle optics (6 atoms, 9×9×9 k-mesh, 105 bands, k·p interpolation between the k-points): 77 s on 4 vCPUs (AMD EPYC)."]}}